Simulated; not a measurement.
{"material": "amorphous B₀.₆Ti₀.₄O₁.₄₆N₀.₁₆ on InP", "family": "amorphous insulators on silicon, germanium and other cubic channels", "design": {"channel": "InP", "host": "B", "guest": "Ti", "share": 0.4, "nitrogen": 0.1}, "what": "one periodic stack of amorphous B₀.₆Ti₀.₄O₁.₄₆N₀.₁₆ and InP(001), with two interfaces", "formula": "In48Ti26B39N11O106P40", "method": "A stack is periodic, with two abrupt interfaces on InP(001), and has no native oxide, interlayer, hydrogen or fixed charge. Both of the channel's faces end in In. The insulator has just enough extra anions to take the electrons of the faces' cut bonds. The insulator was melted and quenched between the faces by the learned potential PET-MAD, with every mass set to 25 u, under restraints that keep the channel whole, its back bonds free of anions, the anions apart and the film unpolarised. Then r²SCAN relaxed it for up to about eight steps at one k-point, with the channel's inner planes held, and lined up the two sides by the potentials at their atoms. The insulator's edges are medians over 6 cells of the glass alone, which PET-MAD quenched and r²SCAN relaxed. They are from PBE0 with 1/ε∞ of exact exchange, in one snapshot of PET-MAD's zero-point and 300 K vibrations. The channel's edges are HSE06's at r²SCAN's lattice, with the valence edge raised as spin–orbit coupling raises r²SCAN's. The code is our DFT code, but for the channel's lattice and spin–orbit shift and the glass's ε∞, which are VASP's.", "check_against_measurements": {"summary": "This method failed its check, against internal photoemission from one group on 12 channels and photoemission from seven groups on silicon. Between channels, a change in the insulator's conduction edge over the channel's valence edge was 0.68 eV off (root mean square), where 0.5 was allowed and predicting no change gives 0.70. A change of insulator was 0.69 eV off for electrons, against 0.64, and 0.87 for holes, against 0.92. Without silica, both were about twice as far off as predicting no change. Against internal photoemission, the conduction edges of insulators other than silica lay 0.5 eV too low on silicon, on average, and 0.5 eV too high on germanium. Barriers for holes were 0.7 eV too high on average, and Al₂O₃'s and HfO₂'s on silicon 0.9 to 2.3 eV too high. Nine of the alloy channels weren't compared, SiGe among them. The channel's gap, which the barrier for electrons subtracts, is unchecked, as are the density, the permittivity and the bonds.", "properties": {}}, "caveats": ["The potential feels no long-range field, and it sets where the ions near the interface end up, and so the interface's dipole. Melting eight pairs again in r²SCAN moved their mean barriers by up to 0.7 eV, and the standard errors leave that out.", "A stack has a gap if r²SCAN gives it over 0.3 eV at its one k-point. The others are averaged in, and the mean is unsound if they are the majority.", "By our own rule, a cell is partly crystallised if its cations' strongest Bragg peak is over half a perfect crystal's. Glassy ones have 0.15 to 0.4 of it, and some lie between.", "The hybrid's gaps of these glasses can miss those of real films by about 2 eV either way. Silica's is 9.9 eV against a measured 8.9 (Afanas'ev and Stesmans, 2000)."], "this_stack": {"electron_barrier_ev": 1.63, "hole_barrier_ev": 2.539, "r2scan_gap_at_one_k_point_ev": 1.62}, "mean_of_all_stacks": {"electron_barrier_ev": 1.937, "hole_barrier_ev": 2.234, "percent_with_a_gap": 90.0}, "partly_crystallised": false, "strongest_bragg_peak_of_the_cations": 0.138, "mean_atom_of_the_channel_faces": {"bonds_to_insulator_anions": 2.625, "bonds_to_insulator_cations": 0.188, "bonds_along_the_face": 0.0, "share_with_under_four_bonds": 0.062}, "largest_force_left_ev_angstrom": 1.424, "quench_ps": 14.1, "structure_from_learned_potential": {"lattice_angstrom": [[11.81, 0.0, 0.0], [0.0, 11.81, 0.0], [0.0, 0.0, 33.75]], "sites_fractional": [["In", 0.0138, 0.0141, 0.4327], ["In", 0.2277, 0.2534, 0.4373], ["In", 0.0248, 0.4929, 0.4393], ["In", 0.2819, 0.7781, 0.4346], ["In", 0.4948, 0.0127, 0.4321], ["In", 0.7429, 0.2479, 0.4474], ["In", 0.5202, 0.5217, 0.4419], ["In", 0.7687, 0.7614, 0.4262], ["P", 0.129, 0.378, 0.3877], ["P", 0.3664, 0.1351, 0.3913], ["P", 0.1314, 0.8763, 0.3933], ["P", 0.3881, 0.6306, 0.3938], ["P", 0.6253, 0.374, 0.3988], ["P", 0.8718, 0.1356, 0.3971], ["P", 0.6279, 0.886, 0.3916], ["P", 0.8908, 0.6177, 0.3933], ["In", 0.9979, 0.251, 0.3491], ["In", 0.2534, 0.0035, 0.3487], ["In", 0.0034, 0.7505, 0.3497], ["In", 0.2589, 0.5074, 0.3493], ["In", 0.5009, 0.254, 0.351], ["In", 0.7555, 0.0077, 0.3496], ["In", 0.5072, 0.7558, 0.3488], ["In", 0.7517, 0.4988, 0.3521], ["P", 0.125, 0.125, 0.3062], ["P", 0.375, 0.375, 0.3062], ["P", 0.125, 0.625, 0.3062], ["P", 0.375, 0.875, 0.3062], ["P", 0.625, 0.125, 0.3062], ["P", 0.875, 0.375, 0.3062], ["P", 0.625, 0.625, 0.3062], ["P", 0.875, 0.875, 0.3062], ["In", 0.0, 0.0, 0.2624], ["In", 0.25, 0.25, 0.2624], ["In", 0.0, 0.5, 0.2624], ["In", 0.25, 0.75, 0.2624], ["In", 0.5, 0.0, 0.2624], ["In", 0.75, 0.25, 0.2624], ["In", 0.5, 0.5, 0.2624], ["In", 0.75, 0.75, 0.2624], ["P", 0.125, 0.375, 0.2187], ["P", 0.375, 0.125, 0.2187], ["P", 0.125, 0.875, 0.2187], ["P", 0.375, 0.625, 0.2187], ["P", 0.625, 0.375, 0.2187], ["P", 0.875, 0.125, 0.2187], ["P", 0.625, 0.875, 0.2187], ["P", 0.875, 0.625, 0.2187], ["In", 0.0, 0.25, 0.175], ["In", 0.25, 0.0, 0.175], ["In", 0.0, 0.75, 0.175], ["In", 0.25, 0.5, 0.175], ["In", 0.5, 0.25, 0.175], ["In", 0.75, 0.0, 0.175], ["In", 0.5, 0.75, 0.175], ["In", 0.75, 0.5, 0.175], ["P", 0.125, 0.125, 0.1312], ["P", 0.375, 0.375, 0.1312], ["P", 0.125, 0.625, 0.1312], ["P", 0.375, 0.875, 0.1312], ["P", 0.625, 0.125, 0.1312], ["P", 0.875, 0.375, 0.1312], ["P", 0.625, 0.625, 0.1312], ["P", 0.875, 0.875, 0.1312], ["In", 0.0044, 0.9961, 0.0891], ["In", 0.2536, 0.247, 0.0876], ["In", 0.9958, 0.5007, 0.0884], ["In", 0.2556, 0.7493, 0.0862], ["In", 0.5076, 0.9895, 0.0852], ["In", 0.7509, 0.2515, 0.0884], ["In", 0.5024, 0.4988, 0.0866], ["In", 0.7467, 0.7513, 0.0848], ["P", 0.1132, 0.3645, 0.0475], ["P", 0.3834, 0.1231, 0.0413], ["P", 0.1384, 0.8865, 0.044], ["P", 0.3824, 0.6239, 0.0404], ["P", 0.6392, 0.3859, 0.0422], ["P", 0.8715, 0.1157, 0.0493], ["P", 0.6284, 0.8709, 0.0356], ["P", 0.8673, 0.613, 0.0421], ["In", 0.9945, 0.2307, 0.0022], ["In", 0.2463, 0.0259, 0.9931], ["In", 0.0055, 0.7478, 0.0126], ["In", 0.2408, 0.4928, 0.0088], ["In", 0.5474, 0.2239, 0.0076], ["In", 0.7717, 1.0, 0.9929], ["In", 0.529, 0.714, 0.9905], ["In", 0.7592, 0.495, 0.9863], ["O", 0.3288, 0.3726, 0.7983], ["Ti", 0.4131, 0.3622, 0.5089], ["N", 0.8503, 0.3645, 0.9547], ["O", 0.1048, 0.0654, 0.5641], ["N", 0.0602, 0.2448, 0.7587], ["N", 0.7489, 0.2814, 0.6876], ["Ti", 0.3439, 0.6324, 0.6728], ["O", 0.6252, 0.6551, 0.5257], ["O", 0.1311, 0.1006, 0.8869], ["O", 0.0195, 0.2422, 0.6158], ["B", 0.7607, 0.861, 0.7785], ["O", 0.4845, 0.1629, 0.8945], ["O", 0.7946, 0.1884, 0.7512], ["B", 0.0122, 0.2055, 0.7266], ["B", 0.2994, 0.0608, 0.6621], ["Ti", 0.25, 0.5985, 0.4996], ["O", 0.3253, 0.4795, 0.6888], ["Ti", 0.91, 0.5051, 0.6018], ["B", 0.0965, 0.2416, 0.7946], ["Ti", 0.0879, 0.6221, 0.9334], ["O", 0.121, 0.6131, 0.9854], ["O", 0.1458, 0.4903, 0.5331], ["B", 0.4235, 0.0974, 0.9199], ["B", 0.9569, 0.8586, 0.9423], ["O", 0.8786, 0.8739, 0.4571], ["B", 0.5422, 0.6779, 0.555], ["Ti", 0.02, 0.645, 0.5298], ["O", 0.4532, 0.986, 0.9255], ["B", 0.7601, 0.3962, 0.6706], ["B", 0.7551, 0.1198, 0.5908], ["O", 0.8597, 0.391, 0.4597], ["Ti", 0.5181, 0.8121, 0.7632], ["O", 0.1706, 0.4345, 0.8342], ["Ti", 0.2389, 0.6938, 0.7682], ["B", 0.553, 0.1617, 0.8037], ["B", 0.6623, 0.4696, 0.7687], ["O", 0.0163, 0.9653, 0.7232], ["Ti", 0.6254, 0.5589, 0.6277], ["O", 0.0654, 0.791, 0.6958], ["O", 0.6117, 0.7078, 0.741], ["O", 0.1864, 0.8773, 0.744], ["O", 0.7172, 0.963, 0.9348], ["B", 0.6516, 0.7013, 0.8689], ["B", 0.947, 0.8721, 0.4901], ["O", 0.3788, 0.798, 0.8641], ["O", 0.3989, 0.9136, 0.8041], ["O", 0.4223, 0.7, 0.7844], ["O", 0.7361, 0.5628, 0.7639], ["B", 0.584, 0.59, 0.9261], ["B", 0.3433, 0.8308, 0.8286], ["O", 0.4768, 0.7674, 0.5569], ["O", 0.4673, 0.5793, 0.9296], ["O", 0.0567, 0.596, 0.6814], ["B", 0.3091, 0.2685, 0.6528], ["B", 0.5886, 0.1822, 0.8772], ["Ti", 0.916, 0.0119, 0.6862], ["O", 0.7749, 0.4479, 0.521], ["O", 0.3633, 0.3756, 0.5612], ["O", 0.4915, 0.9997, 0.525], ["Ti", 0.995, 0.0957, 0.9194], ["O", 0.6698, 0.2381, 0.8983], ["O", 0.4451, 0.8824, 0.7221], ["O", 0.3566, 0.2608, 0.4775], ["O", 0.5987, 0.1445, 0.664], ["B", 0.0742, 0.6814, 0.7088], ["O", 0.8927, 0.1751, 0.8933], ["O", 0.3029, 0.0834, 0.7464], ["O", 0.7512, 0.5379, 0.594], ["O", 0.6848, 0.4799, 0.6701], ["B", 0.4271, 0.8877, 0.6826], ["B", 0.3928, 0.8942, 0.9403], ["O", 0.1858, 0.0368, 0.8211], ["O", 0.8443, 0.1228, 0.5645], ["B", 0.7129, 0.6725, 0.7585], ["N", 0.9697, 0.1695, 0.6928], ["O", 0.3345, 0.1457, 0.9403], ["O", 0.2395, 0.8025, 0.811], ["Ti", 0.2141, 0.2575, 0.9387], ["O", 0.5099, 0.2424, 0.5357], ["Ti", 0.5021, 0.6014, 0.8186], ["O", 0.5873, 0.9026, 0.6285], ["O", 0.3977, 0.5746, 0.8561], ["B", 0.7025, 0.1913, 0.6616], ["O", 0.3737, 0.2705, 0.7405], ["B", 0.9639, 0.3945, 0.94], ["O", 0.1343, 0.288, 0.5403], ["B", 0.1313, 0.3844, 0.5158], ["O", 0.2546, 0.5552, 0.7877], ["O", 0.9539, 0.4007, 0.5711], ["B", 0.7411, 0.2824, 0.7337], ["Ti", 0.0736, 0.1216, 0.5157], ["O", 0.9391, 0.1893, 0.5078], ["B", 0.7066, 0.8788, 0.9116], ["O", 0.8938, 0.1199, 0.9628], ["O", 0.4339, 0.1501, 0.6035], ["O", 0.4128, 0.3363, 0.6485], ["O", 0.1454, 0.6235, 0.4625], ["O", 0.2028, 0.0278, 0.6438], ["B", 0.2525, 0.4549, 0.8063], ["N", 0.6963, 0.7948, 0.8877], ["O", 0.6811, 0.1647, 0.9754], ["O", 0.9579, 0.6367, 0.5765], ["N", 0.3992, 0.9881, 0.6615], ["O", 0.6279, 0.7079, 0.638], ["B", 0.1202, 0.5708, 0.6488], ["O", 0.653, 0.6473, 0.457], ["O", 0.2295, 0.2991, 0.6263], ["O", 0.6003, 0.3803, 0.5882], ["B", 0.0902, 0.8782, 0.7217], ["O", 0.7731, 0.0013, 0.7049], ["O", 0.173, 0.7024, 0.5402], ["Ti", 0.264, 0.9707, 0.7807], ["O", 0.2731, 0.3611, 0.969], ["Ti", 0.1088, 0.3454, 0.5941], ["Ti", 0.0976, 0.9793, 0.6084], ["B", 0.8407, 0.1705, 0.5277], ["Ti", 0.4676, 0.2955, 0.5878], ["O", 0.5966, 0.1206, 0.4657], ["O", 0.6252, 0.5969, 0.8871], ["O", 0.8638, 0.4098, 0.6504], ["B", 0.3318, 0.1759, 0.7229], ["O", 0.7414, 0.1949, 0.5094], ["O", 0.9372, 0.5426, 0.4949], ["N", 0.6901, 0.3672, 0.7528], ["O", 0.3755, 0.9124, 0.4608], ["N", 0.1353, 0.2329, 0.8318], ["B", 0.1764, 0.3326, 0.8537], ["O", 0.647, 0.896, 0.7759], ["B", 0.5582, 0.7987, 0.6408], ["N", 0.7825, 0.1591, 0.6306], ["O", 0.6487, 0.091, 0.579], ["Ti", 0.3714, 0.6686, 0.8986], ["O", 0.6162, 0.7023, 0.8292], ["O", 0.282, 0.8748, 0.54], ["B", 0.3902, 0.2898, 0.7806], ["O", 0.098, 0.661, 0.7473], ["O", 0.2249, 0.6358, 0.9103], ["O", 0.968, 0.9433, 0.9156], ["N", 0.3071, 0.1749, 0.6805], ["O", 0.5625, 0.4877, 0.7907], ["Ti", 0.5867, 0.1163, 0.5212], ["O", 0.5673, 0.812, 0.486], ["O", 0.4519, 0.7827, 0.661], ["O", 0.9066, 0.8705, 0.9789], ["O", 0.0064, 0.7535, 0.9355], ["B", 0.4072, 0.4448, 0.664], ["O", 0.5899, 0.1117, 0.7701], ["O", 0.964, 0.9705, 0.6371], ["Ti", 0.7305, 0.0508, 0.7565], ["Ti", 0.9021, 0.2491, 0.6504], ["O", 0.0765, 0.4883, 0.6237], ["O", 0.5375, 0.5823, 0.578], ["O", 0.0458, 0.3103, 0.9437], ["O", 0.4729, 0.5331, 0.6504], ["O", 0.4442, 0.7882, 0.9397], ["O", 0.3036, 0.6941, 0.7169], ["O", 0.2878, 0.9005, 0.9557], ["O", 0.4565, 0.2275, 0.8047], ["O", 0.3477, 0.7133, 0.4901], ["O", 0.1191, 0.371, 0.4764], ["O", 0.9613, 0.7782, 0.5128], ["O", 0.3526, 0.4888, 0.482], ["O", 0.2203, 0.6253, 0.6406], ["O", 0.1377, 0.1225, 0.4656], ["B", 0.6141, 0.7109, 0.4888], ["B", 0.855, 0.4579, 0.4924], ["Ti", 0.4216, 0.8617, 0.5136], ["O", 0.9944, 0.499, 0.9256], ["O", 0.1366, 0.8439, 0.5878], ["Ti", 0.7853, 0.2224, 0.934], ["Ti", 0.5239, 0.0489, 0.6296], ["O", 0.5571, 0.4422, 0.5016], ["O", 0.0101, 0.9699, 0.4958], ["O", 0.2215, 0.3233, 0.8897], ["O", 0.8292, 0.9529, 0.7833], ["B", 0.2003, 0.8097, 0.556], ["N", 0.6475, 0.6079, 0.9615], ["B", 0.1514, 0.116, 0.8484], ["O", 0.7924, 0.7535, 0.7696], ["O", 0.6108, 0.15, 0.8388], ["O", 0.1241, 0.1336, 0.9687], ["Ti", 0.645, 0.4797, 0.5463]]}, "structure_after_r2scan": {"lattice_angstrom": [[11.81, 0.0, 0.0], [0.0, 11.81, 0.0], [0.0, 0.0, 33.75]], "sites_fractional": [["In", 0.0043, 0.0024, 0.433], ["In", 0.2052, 0.2561, 0.4425], ["In", 0.0045, 0.4952, 0.4437], ["In", 0.2721, 0.772, 0.4359], ["In", 0.4829, 0.0093, 0.4359], ["In", 0.7337, 0.2412, 0.4514], ["In", 0.5298, 0.5165, 0.4422], ["In", 0.7548, 0.7605, 0.427], ["P", 0.1158, 0.3817, 0.3914], ["P", 0.3564, 0.1369, 0.3949], ["P", 0.1281, 0.8738, 0.3928], ["P", 0.3853, 0.6241, 0.3971], ["P", 0.6248, 0.3671, 0.3992], ["P", 0.8659, 0.133, 0.3993], ["P", 0.618, 0.888, 0.3923], ["P", 0.8798, 0.6184, 0.3945], ["In", 0.9951, 0.2483, 0.3506], ["In", 0.2533, 0.004, 0.3495], ["In", 0.9989, 0.7465, 0.3501], ["In", 0.2541, 0.502, 0.3512], ["In", 0.4941, 0.2485, 0.3522], ["In", 0.7526, 0.0056, 0.3503], ["In", 0.5018, 0.7508, 0.3499], ["In", 0.7481, 0.4949, 0.352], ["P", 0.125, 0.125, 0.3062], ["P", 0.375, 0.375, 0.3062], ["P", 0.125, 0.625, 0.3062], ["P", 0.375, 0.875, 0.3062], ["P", 0.625, 0.125, 0.3062], ["P", 0.875, 0.375, 0.3062], ["P", 0.625, 0.625, 0.3062], ["P", 0.875, 0.875, 0.3062], ["In", 0.0, 0.0, 0.2624], ["In", 0.25, 0.25, 0.2624], ["In", 0.0, 0.5, 0.2624], ["In", 0.25, 0.75, 0.2624], ["In", 0.5, 0.0, 0.2624], ["In", 0.75, 0.25, 0.2624], ["In", 0.5, 0.5, 0.2624], ["In", 0.75, 0.75, 0.2624], ["P", 0.125, 0.375, 0.2187], ["P", 0.375, 0.125, 0.2187], ["P", 0.125, 0.875, 0.2187], ["P", 0.375, 0.625, 0.2187], ["P", 0.625, 0.375, 0.2187], ["P", 0.875, 0.125, 0.2187], ["P", 0.625, 0.875, 0.2187], ["P", 0.875, 0.625, 0.2187], ["In", 0.0, 0.25, 0.175], ["In", 0.25, 0.0, 0.175], ["In", 0.0, 0.75, 0.175], ["In", 0.25, 0.5, 0.175], ["In", 0.5, 0.25, 0.175], ["In", 0.75, 0.0, 0.175], ["In", 0.5, 0.75, 0.175], ["In", 0.75, 0.5, 0.175], ["P", 0.125, 0.125, 0.1312], ["P", 0.375, 0.375, 0.1312], ["P", 0.125, 0.625, 0.1312], ["P", 0.375, 0.875, 0.1312], ["P", 0.625, 0.125, 0.1312], ["P", 0.875, 0.375, 0.1312], ["P", 0.625, 0.625, 0.1312], ["P", 0.875, 0.875, 0.1312], ["In", 0.004, 0.9961, 0.089], ["In", 0.253, 0.2471, 0.0873], ["In", 0.9951, 0.5014, 0.0879], ["In", 0.2557, 0.7478, 0.0855], ["In", 0.5062, 0.9904, 0.0849], ["In", 0.7499, 0.2526, 0.0879], ["In", 0.5013, 0.4996, 0.0863], ["In", 0.7466, 0.7513, 0.0843], ["P", 0.1108, 0.3633, 0.047], ["P", 0.38, 0.1212, 0.041], ["P", 0.136, 0.8842, 0.0436], ["P", 0.3817, 0.6215, 0.0392], ["P", 0.6379, 0.3881, 0.0415], ["P", 0.8689, 0.1143, 0.0494], ["P", 0.6268, 0.8707, 0.0348], ["P", 0.8652, 0.6123, 0.0408], ["In", 0.9933, 0.2272, 0.0022], ["In", 0.2431, 0.0197, 0.9923], ["In", 0.0027, 0.7479, 0.0108], ["In", 0.2408, 0.487, 0.0076], ["In", 0.5413, 0.2265, 0.0078], ["In", 0.7682, 0.0012, 0.9925], ["In", 0.5312, 0.7129, 0.9904], ["In", 0.7561, 0.4957, 0.9842], ["O", 0.3361, 0.4183, 0.7895], ["Ti", 0.3844, 0.3697, 0.5137], ["N", 0.8472, 0.3638, 0.9535], ["O", 0.0858, 0.0799, 0.5683], ["N", 0.0705, 0.2513, 0.758], ["N", 0.7136, 0.2802, 0.6917], ["Ti", 0.3134, 0.6354, 0.676], ["O", 0.5999, 0.6597, 0.5283], ["O", 0.1257, 0.1135, 0.8885], ["O", 0.9862, 0.2391, 0.622], ["B", 0.7476, 0.8996, 0.7917], ["O", 0.4767, 0.1531, 0.898], ["O", 0.7597, 0.2227, 0.7619], ["B", 0.0044, 0.222, 0.7285], ["B", 0.2752, 0.0574, 0.6684], ["Ti", 0.2121, 0.6141, 0.5033], ["O", 0.2955, 0.4836, 0.6931], ["Ti", 0.8693, 0.5102, 0.6118], ["B", 0.1074, 0.2465, 0.7939], ["Ti", 0.0879, 0.62, 0.9339], ["O", 0.1214, 0.6099, 0.9854], ["O", 0.0968, 0.5174, 0.5348], ["B", 0.4151, 0.0835, 0.9215], ["B", 0.955, 0.8604, 0.9421], ["O", 0.8704, 0.8713, 0.4569], ["B", 0.5129, 0.6803, 0.5566], ["Ti", 0.9805, 0.6451, 0.538], ["O", 0.446, 0.9718, 0.9259], ["B", 0.7288, 0.4111, 0.6876], ["B", 0.7312, 0.1261, 0.5942], ["O", 0.8405, 0.3908, 0.4633], ["Ti", 0.5183, 0.815, 0.7706], ["O", 0.1838, 0.436, 0.8364], ["Ti", 0.195, 0.7077, 0.7679], ["B", 0.5252, 0.1826, 0.8066], ["B", 0.6963, 0.5066, 0.7645], ["O", 0.997, 0.9846, 0.7295], ["Ti", 0.5884, 0.553, 0.6299], ["O", 0.0399, 0.8128, 0.6982], ["O", 0.6319, 0.7379, 0.7461], ["O", 0.1625, 0.885, 0.7488], ["O", 0.7132, 0.9813, 0.9328], ["B", 0.6333, 0.7317, 0.8649], ["B", 0.9248, 0.8599, 0.4924], ["O", 0.3694, 0.7814, 0.8653], ["O", 0.3932, 0.9086, 0.809], ["O", 0.4286, 0.6863, 0.7811], ["O", 0.7645, 0.6021, 0.7684], ["B", 0.5836, 0.5996, 0.924], ["B", 0.3346, 0.8245, 0.8311], ["O", 0.4505, 0.7723, 0.5592], ["O", 0.4729, 0.5642, 0.9287], ["O", 0.0192, 0.6188, 0.6814], ["B", 0.283, 0.2657, 0.6589], ["B", 0.5744, 0.1875, 0.8799], ["Ti", 0.8938, 0.0324, 0.6932], ["O", 0.7433, 0.4481, 0.5222], ["O", 0.3385, 0.3674, 0.5677], ["O", 0.4679, 0.0036, 0.5275], ["Ti", 0.9853, 0.0976, 0.9182], ["O", 0.6553, 0.243, 0.9012], ["O", 0.4341, 0.8768, 0.729], ["O", 0.341, 0.2696, 0.4789], ["O", 0.5711, 0.1391, 0.6683], ["B", 0.0378, 0.7015, 0.7096], ["O", 0.8794, 0.1736, 0.8927], ["O", 0.2973, 0.0835, 0.7521], ["O", 0.718, 0.5403, 0.5958], ["O", 0.6451, 0.4798, 0.6705], ["B", 0.4053, 0.8822, 0.6904], ["B", 0.3869, 0.8788, 0.9408], ["O", 0.1817, 0.035, 0.8251], ["O", 0.8244, 0.1218, 0.5692], ["B", 0.7301, 0.7109, 0.7669], ["N", 0.9388, 0.1914, 0.6986], ["O", 0.3244, 0.1289, 0.9416], ["O", 0.2315, 0.8055, 0.8121], ["Ti", 0.2087, 0.249, 0.938], ["O", 0.4891, 0.2446, 0.5389], ["Ti", 0.5044, 0.5954, 0.8156], ["O", 0.5538, 0.8996, 0.6323], ["O", 0.3998, 0.5596, 0.8534], ["B", 0.6713, 0.1942, 0.6647], ["O", 0.3551, 0.2749, 0.7431], ["B", 0.9614, 0.3909, 0.9392], ["O", 0.1082, 0.3212, 0.5506], ["B", 0.0968, 0.4038, 0.522], ["O", 0.2215, 0.5787, 0.7917], ["O", 0.9095, 0.4033, 0.5821], ["B", 0.7275, 0.3014, 0.7346], ["Ti", 0.0504, 0.0902, 0.5166], ["O", 0.9199, 0.1668, 0.5097], ["B", 0.6964, 0.9031, 0.9073], ["O", 0.8894, 0.1219, 0.9622], ["O", 0.406, 0.1443, 0.6078], ["O", 0.3835, 0.3354, 0.6537], ["O", 0.1279, 0.6298, 0.4598], ["O", 0.1781, 0.0286, 0.6491], ["B", 0.25, 0.4766, 0.8067], ["N", 0.6841, 0.8256, 0.8808], ["O", 0.6794, 0.1676, 0.9778], ["O", 0.9275, 0.6397, 0.5858], ["N", 0.3713, 0.9814, 0.6695], ["O", 0.5947, 0.7041, 0.6397], ["B", 0.0888, 0.5809, 0.6519], ["O", 0.6425, 0.6533, 0.4607], ["O", 0.1982, 0.2954, 0.6343], ["O", 0.5711, 0.3867, 0.5913], ["B", 0.0678, 0.8957, 0.7257], ["O", 0.754, 0.0266, 0.715], ["O", 0.1301, 0.722, 0.5408], ["Ti", 0.2578, 0.9692, 0.7847], ["O", 0.2685, 0.3474, 0.9702], ["Ti", 0.0781, 0.3466, 0.6035], ["Ti", 0.0691, 0.995, 0.6135], ["B", 0.8223, 0.1637, 0.5317], ["Ti", 0.4451, 0.289, 0.5913], ["O", 0.5865, 0.1162, 0.4696], ["O", 0.6106, 0.6279, 0.8843], ["O", 0.837, 0.4256, 0.6627], ["B", 0.3185, 0.1756, 0.7274], ["O", 0.7248, 0.1976, 0.514], ["O", 0.9049, 0.5486, 0.4983], ["N", 0.7264, 0.4195, 0.7371], ["O", 0.3559, 0.9139, 0.463], ["N", 0.1467, 0.2362, 0.8314], ["B", 0.1891, 0.3331, 0.8543], ["O", 0.6332, 0.9222, 0.7859], ["B", 0.5273, 0.7945, 0.6445], ["N", 0.7507, 0.173, 0.6331], ["O", 0.6267, 0.0942, 0.5811], ["Ti", 0.3719, 0.6481, 0.8972], ["O", 0.5925, 0.7251, 0.8259], ["O", 0.2523, 0.8844, 0.5427], ["B", 0.3756, 0.3125, 0.7808], ["O", 0.0539, 0.6756, 0.7485], ["O", 0.2259, 0.618, 0.9109], ["O", 0.9653, 0.9436, 0.9149], ["N", 0.2872, 0.1709, 0.6861], ["O", 0.6003, 0.5, 0.7885], ["Ti", 0.5668, 0.1176, 0.5254], ["O", 0.5427, 0.814, 0.4874], ["O", 0.4254, 0.7782, 0.6673], ["O", 0.9016, 0.8727, 0.9782], ["O", 0.0089, 0.7557, 0.9373], ["B", 0.3731, 0.4456, 0.6668], ["O", 0.5566, 0.1329, 0.7723], ["O", 0.9373, 0.9905, 0.6433], ["Ti", 0.705, 0.0796, 0.7653], ["Ti", 0.867, 0.2688, 0.6547], ["O", 0.0508, 0.4894, 0.6303], ["O", 0.5033, 0.5826, 0.578], ["O", 0.0414, 0.304, 0.9417], ["O", 0.4333, 0.5335, 0.6503], ["O", 0.4392, 0.7731, 0.9394], ["O", 0.2694, 0.7003, 0.72], ["O", 0.2848, 0.8853, 0.9583], ["O", 0.433, 0.2551, 0.8093], ["O", 0.3209, 0.7196, 0.494], ["O", 0.0887, 0.3762, 0.4833], ["O", 0.9121, 0.7743, 0.518], ["O", 0.3006, 0.4894, 0.4976], ["O", 0.1907, 0.6327, 0.6439], ["O", 0.1203, 0.1171, 0.4686], ["B", 0.5938, 0.7157, 0.4915], ["B", 0.8278, 0.4607, 0.4951], ["Ti", 0.3936, 0.8663, 0.5168], ["O", 0.9947, 0.4971, 0.9269], ["O", 0.1022, 0.8603, 0.5902], ["Ti", 0.777, 0.2216, 0.9342], ["Ti", 0.4914, 0.0444, 0.6359], ["O", 0.5239, 0.4505, 0.5025], ["O", 0.0037, 0.9469, 0.4994], ["O", 0.2336, 0.3193, 0.8903], ["O", 0.8066, 0.9983, 0.7966], ["B", 0.1643, 0.8251, 0.5579], ["N", 0.6537, 0.6184, 0.9582], ["B", 0.151, 0.1217, 0.8498], ["O", 0.7935, 0.7954, 0.7847], ["O", 0.5897, 0.1687, 0.8401], ["O", 0.1183, 0.129, 0.9697], ["Ti", 0.6167, 0.4828, 0.5491]]}, "definitions": "The barrier for holes is the channel's valence edge less the insulator's, and that for electrons is the insulator's conduction edge less the channel's. By our own rule, the glass's valence edge passes over one filled level for every 20 anions, which in oxides usually puts it 0.2 to 0.7 eV under the highest, and with nitrogen can put it further. Its conduction edge passes over up to as many empty levels that are spread over fewer than ten atoms.", "run_times": ["r²SCAN and HSE06 on the channel's crystal in our DFT code (8 atoms): 28 s on 16 vCPUs (AMD EPYC).", "melt, quench and vibrations of the glass with PET-MAD, 6 runs (118 atoms): 1,337 to 2,561 s each on 4 vCPUs (AMD EPYC, Intel Xeon).", "r²SCAN relaxation of the glass in our DFT code, 6 runs (118 atoms): 423 to 1,026 s each on 16 vCPUs (AMD EPYC, Intel Xeon).", "levels of the glass in our DFT code, once with HSE06 and twice with dielectric-dependent PBE0, 6 runs (118 atoms): 294 to 524 s each on 16 vCPUs (AMD EPYC, Intel Xeon).", "melt and quench of the insulator on the channel with PET-MAD, 10 runs (270 atoms): 681 to 2,494 s each on 16 vCPUs (AMD EPYC, Intel Xeon).", "r²SCAN relaxation of the stack in our DFT code, 10 runs (270 atoms): 243 to 855 s each on 16 vCPUs (AMD EPYC, Intel Xeon)."]}